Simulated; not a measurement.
{"formula": "MoAl", "space_group": "P4/nmm", "property": "orbital make-up of the electronic states", "method": {"name": "r²SCAN, with Löwdin's projections of the states", "program": "our DFT code", "known_error": "In our tests on 61 crystals, our DFT code and VASP agreed within 0.05 eV on a centre and 1 point on a share nine times in ten, but another choice of orbitals often changes a share by 10 to 60% of itself, and typically moves a centre by 0.1 eV, or by 0.3 for an early metal's d and 0.7 for a metal's p."}, "notes": ["Our DFT code projects the states on free atoms' orbitals, made orthogonal by Löwdin's method, and our own script averages over energy, so counts and shares are approximate.", "A shell's centre is the mean energy of the middle 80% of its filled states, over all its element's atoms, and its marks are the means around their 10% and 90% points. Its count includes its share of the bonds, so a formally empty shell has one too.", "Energies are from the Fermi level, and states are counted down to −17 eV. A shell may have gaps between its marks, so its centre is a mean and needn't be a level. Weight in a distant band can pull a mark far out, and the centre too.", "Densities of states are of both spins, and are converged to about 5%, except beside narrow peaks and in dips. Those at the Fermi level are averaged over about 0.1 eV, so beside a steep edge they take in its tail.", "The rest of the states lies in shells that aren't named, such as most elements' outer s, or in no orbital, as between the atoms. Most metals' empty p shells aren't projected on, so their neighbours' counts and shares take in part of that weight."], "structure": {"origin_choice": 2, "cell": {"a": 3.215, "c": 5.894}, "sites": [["Mo", "2c", 0.25, 0.25, 0.1161], ["Al", "2c", 0.25, 0.25, 0.6267]], "relaxed_in": "r²SCAN", "starting_structure": "a calculated one from the Alexandria database"}, "values": {"filled_shells": {"Mo 4d": {"electrons_per_atom": 5.3, "centre_eV": -2.22, "lower_mark_eV": -4.5, "upper_mark_eV": -0.5}, "Al 3p": {"electrons_per_atom": 2.1, "centre_eV": -3.43, "lower_mark_eV": -7.4, "upper_mark_eV": -0.7}}, "states_at_the_fermi_level_per_eV_per_atom": 0.43, "mean_states_per_eV_per_atom_in_ranges_from_the_fermi_level": {"−1.5 to 0 eV": 0.84, "−0.3 to 0 eV": 0.56, "0 to 0.3 eV": 0.35, "0 to 1.5 eV": 0.31}, "shares_at_the_fermi_level_percent": {"Mo 4d": 65, "Al 3p": 23, "the rest": 12}, "states_at_the_fermi_level_per_eV_per_atom_of_its_element": {"Mo 4d": 0.55, "Al 3p": 0.2}}, "ground_state": {"method": "r²SCAN", "program": "our DFT code", "energy_above_hull_meV_per_atom": 67, "magnetic_order": "none"}, "notes_on_the_results": {"notes": ["Within 1.5 eV of the Fermi level the density of states, per eV and atom and averaged over about 0.1 eV, is highest (1.30) at −1.30 eV. It stays above half of that from −2.53 to −1.07 eV, which reaches beyond those 1.5 eV. Within 1.5 eV of the Fermi level it is lowest (0.26) at +0.55 eV."]}, "run_times": {"this_property": ["Our DFT code, r²SCAN single point with density of states (4 atoms, 726 k-points, 4,400-point k-mesh for the density of states): 11 s on 4 vCPUs (AMD EPYC)."]}}